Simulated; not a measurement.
{"film": "amorphous In–Ga–Zn oxide (In:Ga:Zn = 3:2:1)", "defect": "an oxygen vacancy", "method": "Plane-wave PAW DFT in VASP 6.6.1, with the potentials In_d, Ga_d_GW, Zn, O and H, at 450 eV, in a periodic amorphous cell of about 72 metal atoms, made self-consistent at the one k-point (¼, ¼, ¼). Each run begins with a rough one in PBEsol, which in a charged cell gives a BRMIX warning, as it starts from neutral atoms. Every run is a single point at a structure that r²SCAN relaxed in our DFT code, in a cell that a learned potential had quenched. A defect's structure is a minimum from a search about one site. It needn't be the lowest there, nor its charge the stable one. The cell has one defect for about 100 O, and a uniform background cancels any charge. Its O are matched to the perfect film's by the least movement, which also names any vacant site, and a distance from the defect is from the nearest of that site and its H. The O K edge is the absorption of X-rays by one O's 1s electron, in the dipole approximation, as the mean of three polarisations. The cell is made self-consistent, without spin, with a whole 1s electron or half of one taken from that O and from the cell, in the meta-GGA r²SCAN or LAK. With that density held, the empty levels are found at four special k-points. A line's energy is its level, plus the cost in total energy of the whole hole in the same functional, plus one constant for each method, which puts crystalline ZnO's highest peak at 537.6 eV, the median of seven published spectra, which span 1.1 eV. Lines are Gaussians, 1 eV wide at half height, and there are no vibrations or excitations of a second electron. Everything is for 528 to 548 eV. The edge is where the cross-section first reaches 0.25 Mb, the mean energy is weighted by it, and a peak is a maximum that stands out by 3% of the highest. An initial-state shift is the depth of r²SCAN's 1s level with no hole, less the mean in the perfect cell. For that, the levels of the half of the atoms that lie furthest from the defect are aligned with the perfect cell's. The O is the hydroxyl's, or at a vacancy the one within 4 Å whose level the vacancy changes most, up or down. It's compared with the O at the same site of the perfect film. A film's spectrum would be the mean over all its O. In, Ga and Zn count as bonded to O within 2.65, 2.35 and 2.5 Å, and to H within 2.45, 2.2 and 2.25, and H to O within 1.3.", "film's_making": "The film is modelled by 8 cubic, periodic and stoichiometric cells of 174 atoms, with no surface and no hydrogen of their own. A learned potential cooled each from a melt, at 10 K/ps from 1,900 to 700 K, at no pressure. r²SCAN relaxed the cells to zero pressure, though a cube keeps a shear stress of about 1 GPa, and aged them: it put a vacancy (neutral, and +2) or a proton at each O, or a hydride beside each metal atom, relaxed, undid that and relaxed again, and kept any form that was over 0.04 eV lower with no O–O or metal–metal bond. A wider search can still find lower ones. A sputtered or ALD film isn't made so, and its structure may differ.", "known_errors": "At three sites in r²SCAN with a whole hole, a 3×3×3 mesh in place of the four k-points changed the cross-section by 1% on average, and moved the edge and peaks by at most 0.1 eV, though a faint peak can come or go. No larger cell was tried, and no second code has repeated a spectrum.", "lab_check": "Six measured peaks of crystalline β-Ga₂O₃, In₂O₃ and Mg(OH)₂ were compared with our nearest ones. On the scale that we had fixed beforehand, from the highest peaks of ZnO and MgO, r²SCAN's with a whole hole were 1.0 eV off on average, or 30% of the peaks' spacing, which misses our bar of 15%. That matched different peaks of MgO, so after seeing the spectra we set the scale here on ZnO alone. On it the miss is 0.5 eV (15%) with a whole hole in either functional, which is no fresh test. Half a hole does as well on the oxides, but gives no separate first peak in the hydroxide. The heights weren't checked, and we found no measured spectrum of a film like these or of a defect.", "series": "O K edges: oxygen vacancies in amorphous In–Ga–Zn oxide (In:Ga:Zn = 3:2:1)", "cell": {"name": "cell 1, site 94", "atoms_with_no_defect": "In36 Ga24 Zn12 O102", "side_Å": 13.07, "film's_density_g/cm³": 6.15}, "charge": "0", "metals_about_the_vacant_site_in_the_perfect_film": "In2Ga", "atoms_within_4_Å_of_the_defect_or_described_below,_by_their_numbers_in_this_cell,_xyz_in_Å": "the vacant site: 0.00 0.00 0.00; In 5: -0.36 -1.60 0.20; In 18: 1.57 0.87 0.02; Ga 44: -1.33 1.80 -0.75; O 139: -1.17 0.56 -2.12; O 143: 0.20 2.56 -0.11; O 84: -2.49 0.92 0.41; O 121: 2.05 0.27 -2.00; O 90: 1.47 1.50 2.13; O 116: 0.46 -2.48 -1.64; In 22: 0.52 -0.78 -2.90; O 87: -0.90 -0.74 2.91; O 108: -2.33 -1.94 -0.97; O 149: 3.32 -0.42 0.46; Ga 59: -2.76 -0.42 -1.93; O 95: -0.91 -3.14 1.47; O 140: 1.76 -3.12 0.91; In 23: -2.85 -0.09 2.37; Ga 53: 2.85 -1.79 1.59; Zn 71: 0.57 3.26 1.78; In 16: 0.76 0.03 3.80", "about_this_form": ["In r²SCAN this form's highest filled level lies 0.3 to 0.7 eV under the conduction edge. "], "O": "atom 143", "is": "the most changed O within 4 Å", "neighbours_(and_how_many_O_each_metal_has)": "Ga at 1.82 Å (4 O), Zn at 2.05 Å (4 O), Zn at 2.12 Å (5 O), In at 2.18 Å (5 O)", "from_the_defect_Å": 2.57, "in_the_perfect_film": "Ga at 1.87 Å (5 O), Zn at 2.02 Å (4 O), Zn at 2.03 Å (5 O), In at 2.20 Å (6 O)", "moved_from_there_Å": 0.12, "initial-state_shift_in_r²SCAN_eV": 0.33, "of_which_the_change_from_the_perfect_film_eV": 0.41, "absorption_in_the_perfect_film": {"cross-section_in_Mb_at_every_0.5_eV_from_528_eV": {"r²SCAN, whole hole": "0.00 0.00 0.00 0.00 0.00 0.01 0.03 0.07 0.15 0.26 0.40 0.63 0.87 0.90 0.80 0.85 0.97 0.96 0.95 0.95 0.99 0.99 0.86 0.71 0.63 0.54 0.46 0.41 0.38 0.35 0.35 0.38 0.41 0.40 0.36 0.37 0.36 0.33 0.31 0.30 0.31", "r²SCAN, half a hole": "0.00 0.00 0.00 0.00 0.01 0.03 0.06 0.11 0.18 0.25 0.38 0.59 0.72 0.77 0.83 0.86 0.88 0.96 1.06 1.11 1.17 1.21 1.18 1.04 0.88 0.73 0.62 0.55 0.48 0.46 0.46 0.49 0.52 0.48 0.48 0.47 0.42 0.38 0.34 0.35 0.37", "LAK, whole hole": "0.00 0.00 0.00 0.00 0.00 0.01 0.03 0.08 0.16 0.27 0.40 0.61 0.83 0.86 0.79 0.88 0.98 0.94 0.92 0.92 0.94 0.95 0.82 0.67 0.58 0.51 0.44 0.39 0.37 0.34 0.35 0.36 0.39 0.39 0.36 0.37 0.36 0.32 0.30 0.30 0.31"}, "peaks_in_eV_(and_Mb)": {"r²SCAN, whole hole": "534.3 (0.92), 536.2 (0.98), 538.3 (1.00), 544.1 (0.41)", "r²SCAN, half a hole": "538.6 (1.21), 543.9 (0.52)", "LAK, whole hole": "534.3 (0.87), 536.0 (0.98), 538.3 (0.96), 544.2 (0.40)"}, "edge_eV": {"r²SCAN, whole hole": 532.44, "r²SCAN, half a hole": 532.52, "LAK, whole hole": 532.41}, "mean_energy_eV": {"r²SCAN, whole hole": 538.75, "r²SCAN, half a hole": 539.12, "LAK, whole hole": 538.74}}, "absorption_with_the_defect": {"cross-section_in_Mb_at_every_0.5_eV_from_528_eV": {"r²SCAN, whole hole": "0.00 0.00 0.00 0.00 0.00 0.00 0.02 0.07 0.21 0.44 0.58 0.64 0.73 0.75 0.77 0.91 1.05 1.06 1.04 1.00 0.95 0.91 0.76 0.60 0.54 0.51 0.45 0.38 0.34 0.31 0.31 0.30 0.30 0.33 0.34 0.36 0.36 0.35 0.35 0.34 0.33", "r²SCAN, half a hole": "0.00 0.00 0.00 0.00 0.01 0.02 0.05 0.12 0.27 0.46 0.57 0.65 0.69 0.66 0.72 0.87 1.01 1.12 1.19 1.21 1.21 1.17 1.04 0.90 0.78 0.68 0.58 0.50 0.44 0.42 0.38 0.35 0.39 0.42 0.43 0.43 0.41 0.41 0.39 0.38 0.38", "LAK, whole hole": "0.00 0.00 0.00 0.00 0.00 0.01 0.03 0.08 0.22 0.44 0.56 0.62 0.70 0.71 0.76 0.96 1.07 1.03 1.00 0.96 0.91 0.87 0.72 0.57 0.50 0.48 0.43 0.37 0.33 0.30 0.30 0.29 0.29 0.33 0.34 0.35 0.36 0.35 0.35 0.33 0.32"}, "peaks_in_eV_(and_Mb)": {"r²SCAN, whole hole": "536.3 (1.07)", "r²SCAN, half a hole": "537.7 (1.21), 545.2 (0.43)", "LAK, whole hole": "536.0 (1.07), 545.9 (0.36)"}, "edge_eV": {"r²SCAN, whole hole": 532.1, "r²SCAN, half a hole": 531.94, "LAK, whole hole": 532.07}, "mean_energy_eV": {"r²SCAN, whole hole": 538.58, "r²SCAN, half a hole": 538.84, "LAK, whole hole": 538.56}}, "change_from_the_perfect_film_eV": {"edge": {"r²SCAN, whole hole": -0.35, "r²SCAN, half a hole": -0.59, "LAK, whole hole": -0.34}, "mean energy": {"r²SCAN, whole hole": -0.17, "r²SCAN, half a hole": -0.27, "LAK, whole hole": -0.17}}, "run_times": ["r²SCAN ground state, with core levels and field gradients, in VASP, 2 runs (173 to 174 atoms): 734 to 1,132 s each on 16 vCPUs (AMD EPYC, Intel Xeon).", "r²SCAN single point with a core hole, and its absorption at that density, in VASP, 2 runs (173 to 174 atoms): 2,272 to 2,725 s each on 16 vCPUs (Intel Xeon).", "r²SCAN single point with half a core hole, and its absorption at that density, in VASP, 2 runs (173 to 174 atoms): 1,755 to 1,813 s each on 16 vCPUs (Intel Xeon).", "LAK single point with a core hole, and its absorption at that density, in VASP, 2 runs (173 to 174 atoms): 1,940 to 2,003 s each on 16 vCPUs (AMD EPYC).", "LAK ground state, with core levels and field gradients, in VASP, 2 runs (173 to 174 atoms): 597 to 875 s each on 16 vCPUs (AMD EPYC, Intel Xeon)."]}